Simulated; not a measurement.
{"step": "Mo((CH3)3CN)2(N(CH3)2)2* → Mo((CH3)3CN)(N(CH3)2)2* + (CH3)3CN*", "face": "Mo(111)", "about": "Part of a network of reactions for the thermal atomic layer deposition of Mo on itself. The slab was cut from the crystal at rev-vdW-DF2's lattice (a = 3.149 Å), and is 9.7 Å thick, with its lowest 50% of atoms held. In rev-vdW-DF2 its surface energy is 8% above that of the lowest face that was tried, (110). In rev-vdW-DF2's tests of this slab with Cl, CO and an adatom, a finer k-mesh than the energies' moved an energy of adsorption by up to 0.03 eV (1.5%), a wider cell (where the site was the same) by 0.010 eV (0.6%), and more held layers by 0.06 eV (3.7%), where the percentages are of those energies' mean size.", "method": "Plane-wave PAW DFT in our DFT code. rev-vdW-DF2 made the structures and vibrations, from starts that learned potentials proposed, and r²SCAN+rVV10, optB88-vdW and RPBE are single points on those structures. optB88-vdW is close kin to rev-vdW-DF2, so their agreement shows little, and RPBE has no dispersion, so it binds large fragments too weakly. A star marks what is adsorbed. Each fragment is alone in its cell on a clean face, where a film that grows is crowded and rough. Energies are electronic, with no zero-point energy unless they say so. The slab is Mo108, with its lowest 54 atoms held, in a cell of 1.55 nm² by 27.5 Å, with a dipole correction. Its k-mesh is 2×2 shifted for structures and 2×2 shifted for energies, which are extrapolated from a Gaussian smearing of 0.2 eV. Each energy had a search for lower electronic states. rev-vdW-DF2's also tested for a magnet, and the other methods have spin only where it found one. Wavenumbers are with the slab held still, so by the reduced mass the stretch of a bond to one of its atoms is too low, by up to about half where that atom is much the lighter. Reactants and products are each at their lowest found, and apart, from runs that aren't among those timed here. For a metal complex that any cycle doses, a whole silane, H2, O2, O3 and N2O, that is only among the forms in which it lands from the gas. Free molecules and solids were relaxed in rev-vdW-DF2 too, in cells and meshes of their own, and each method has one cutoff for them and the slab. Atoms count as bonded within 1.22 times the sum of their covalent radii plus 0.1 Å, and hollows of different stacking aren't told apart.", "search": "The learned potential PET-MAD began 18 scans and 40 guesses with the bonds half made, and refined the lowest, which it also tried at 24 other places. Another learned potential climbed from 32 copies of the lowest tops. DFT tried 1 of the lowest paths, and a lower one may exist. Moves between sites and conformers are taken to be faster than the step. One calculator jumped between all these structures, which is the likely cause of any warning on its trajectory's energy.", "known_errors": ["Against 15 barriers of small molecules on Ru, Rh, Ir and NiAl, derived from measurements (three are those of functionals that match molecular beams, one of them RPBE), the mean absolute error was 0.41 eV (46% of the mean size) in rev-vdW-DF2, 0.50 (55%) in r²SCAN+rVV10, 0.35 (39%) in optB88-vdW and 0.16 (18%) in RPBE. On average rev-vdW-DF2 put the 7 from the gas 0.56 eV (77%) too low, the 5 splittings on the surface 0.29 eV (31%) too low and the 3 recombinations 0.28 eV (22%) too high. In rev-vdW-DF2, 29 differences between them of over 0.2 eV (0.87 on average) were 58% off, and 86% had the right sign. So rev-vdW-DF2 missed our pass mark (0.2 eV and 25%, with differences under 50% off and 85% right in sign). RPBE met it. Trends between faces are barely tested. No measured case had a halogen, a precursor or a large ligand, or was on Mo or a silicide.", "In all 26 whole reactions that were checked against tabulated enthalpies (of metal halides, carbonyls and RuO₄), all four methods put the way from the gaseous precursor to the film too far uphill, by a mean 1.6 to 1.9 eV a molecule (47% to 57% of the mean size). Their spread doesn't show this error, and how it's shared among the steps is unknown.", "A random 162 steps were searched again on PET-MAD alone, about three times as hard and from another seed. In rev-vdW-DF2 its top was over 0.1 eV lower (about 14% of a typical barrier) in 24, and that much higher in 11. Only 10 of the lower ones were converged saddles that lead to the products, and those were at most 0.5 eV lower.", "As a test of the program alone, VASP made r²SCAN+rVV10 single points on the same structures for 1099 steps of smaller fragments without spin. Its barriers differed from our DFT code's by a mean 0.004 eV (0.6% of their mean size), and by at most 0.03."], "outcome": "The top is a saddle that was converged on DFT's forces, with a negative curvature along its mode. DFT relaxations from its two sides gave the structures before and after it. Those could stop at 0.05 eV/Å, so either may be a shelf and no true minimum.", "top_above_the_reactants_eV": {"rev-vdW-DF2": 0.15, "r²SCAN+rVV10": 0.2, "optB88-vdW": 0.09, "RPBE": 0.02, "range": "0.18 eV, 157% of their mean size (0.11 eV without RPBE)"}, "top_above_the_free_molecule_eV": {"rev-vdW-DF2": -4.62, "r²SCAN+rVV10": -5.39, "optB88-vdW": -4.6, "RPBE": -0.33, "range": "5.06 eV, 135% of their mean size (0.79 eV without RPBE)", "signs": "agree"}, "reaction_energy_eV": {"rev-vdW-DF2": -1.7, "r²SCAN+rVV10": -1.6, "optB88-vdW": -1.74, "RPBE": -2.6, "range": "1.00 eV, 52% of their mean size (0.14 eV without RPBE)", "signs": "agree"}, "rates": {"about": "By transition-state theory, at kT/h over the highest in free energy of the top and the two sides, with no tunnelling, diffusion or count of equivalent paths. Where two fragments meet, a constant is per site, and is to be multiplied by both coverages. The adsorbate's atoms vibrate harmonically on a rigid slab, with imaginary modes and those under 50 cm⁻¹ raised to that, which understates the entropy of what is loosely bound.", "°C": [200, 300, 400], "forward": {"rev-vdW-DF2_zero_point_change_to_the_top_eV": 0.03, "rev-vdW-DF2_prefactor_over_the_top_at_300_°C_per_s": "7.0e+12", "log10_rate_constant_per_s": {"rev-vdW-DF2": [10.9, 11.2, 11.5], "r²SCAN+rVV10": [10.4, 10.8, 11.1], "optB88-vdW": [11.5, 11.8, 11.9], "RPBE": [12.3, 12.4, 12.5], "range": [1.9, 1.6, 1.4], "range_without_RPBE": [1.1, 1.0, 0.8]}}, "backward": {"rev-vdW-DF2_zero_point_change_to_the_top_eV": 0.03, "rev-vdW-DF2_prefactor_over_the_top_at_300_°C_per_s": "7.8e+10", "log10_rate_constant_per_s": {"rev-vdW-DF2": [-9.1, -5.7, -3.3], "r²SCAN+rVV10": [-8.6, -5.2, -2.9], "optB88-vdW": [-8.8, -5.4, -3.1], "RPBE": [-17.3, -12.4, -9.0], "range": [8.7, 7.2, 6.1], "range_without_RPBE": [0.5, 0.5, 0.4]}}, "from_the_gas": {"about": "Of an ideal gas that is trapped at every collision, and then either leaves or takes this step, on 15 sites a nm².", "collisions_per_site_and_s_at_10_Pa": [4500.0, 4100.0, 3700.0], "log10_chance_per_collision": {"rev-vdW-DF2": [0.0, 0.0, 0.0], "r²SCAN+rVV10": [0.0, 0.0, 0.0], "optB88-vdW": [0.0, 0.0, 0.0], "RPBE": [-8.0, -8.6, -9.0], "range": [8.0, 8.6, 9.0], "range_without_RPBE": [0.0, 0.0, 0.0]}}}, "in_rev-vdW-DF2": {"apart": {"Mo((CH3)3CN)2(N(CH3)2)2*": "Mo to 7 Mo; N to 2 Mo (×2); C to 1 Mo (×2); H to 1 Mo (×2); N to 1 Mo (×2)", "Mo((CH3)3CN)(N(CH3)2)2*": "Mo to 7 Mo; N to 1 Mo (×3)", "(CH3)3CN*": "N to 4 Mo"}, "along_the_path": {"before": {"eV_against_the_top_on_the_structures_mesh": -0.02, "parting_Mo1–N29_Å": 2.32, "bonded": "Mo to 7 Mo; C to 1 Mo (×2); H to 1 Mo; N to 2 Mo (×2); N to 1 Mo (×2)"}, "top": {"eV_against_the_top_on_the_structures_mesh": 0.0, "parting_Mo1–N29_Å": 2.6, "bonded": "Mo to 7 Mo; C to 1 Mo (×2); H to 1 Mo; N to 2 Mo (×2); N to 1 Mo (×2)"}, "after": {"eV_against_the_top_on_the_structures_mesh": -0.8, "parting_Mo1–N29_Å": 4.03, "bonded": "Mo to 7 Mo; C to 1 Mo (×3); N to 2 Mo; N to 4 Mo; N to 1 Mo (×2)"}}, "at_the_top": {"bonds_to_the_slab_Å": {"Mo1–Mo(s)": [2.71, 2.75, 2.8, 2.92, 3.1, 3.22, 3.22], "C7–Mo(s)": [2.63], "H10–Mo(s)": [2.14], "N15–Mo(s)": [2.09, 2.11], "C16–Mo(s)": [2.67], "N29–Mo(s)": [2.05, 2.07], "N34–Mo(s)": [2.12], "N43–Mo(s)": [2.14]}, "own_bonds_Å": {"C2–C6": 1.54, "C6–C7": 1.54, "C6–C11": 1.55, "Mo1–N15": 2.22, "C6–N15": 1.51, "C16–C20": 1.56, "C20–C21": 1.54, "C20–C25": 1.55, "Mo1–N29": 2.6, "C20–N29": 1.5, "Mo1–N34": 2.29, "C30–N34": 1.48, "N34–C35": 1.47, "Mo1–N43": 2.3, "C39–N43": 1.48, "N43–C44": 1.48}, "bader_charge_e": -2.1, "bader_charges_e": {"Mo1": 0.9, "C2": -0.02, "C6": 0.33, "C7": -0.06, "C11": 0.02, "N15": -1.18, "C16": -0.08, "C20": 0.33, "C21": 0.02, "C25": -0.01, "N29": -1.16, "C30": 0.28, "N34": -1.09, "C35": 0.31, "C39": 0.28, "N43": -1.1, "C44": 0.3}, "work_function_eV": {"clean": 4.27, "with_it": 3.18}, "d_band_centre_of_the_bonded_atoms_when_clean_eV": -0.15, "largest_move_of_a_slab_atom_Å": 0.29, "wavenumbers_cm-1": "52i 55 69 84 90 95 110 119 131 139 153 158 166 169 174 185 189 196 206 208 220 230 240 243 249 259 260 269 284 293 300 335 348 351 374 409 417 424 437 458 480 483 484 505 519 526 544 562 566 754 758 839 844 881 885 886 892 893 918 955 961 968 972 986 994 996 1012 1052 1058 1089 1093 1111 1115 1117 1118 1155 1166 1169 1174 1178 1188 1286 1297 1321 1325 1356 1359 1362 1369 1380 1392 1396 1398 1403 1410 1411 1414 1421 1422 1427 1428 1429 1432 1439 1440 1444 1457 1463 1467 1488 1513 2635 2714 2812 2840 2864 2866 2867 2871 2880 2886 2904 2927 2929 2933 2939 2950 2951 2956 2957 2976 2983 3007 3026 3034 3040 3050 3071 3085 3143 3190", "structure_Å": "Mo1 0.00 0.00 1.27; C2 -1.36 -3.85 2.68; H3 -1.79 -4.41 3.53; H4 -1.57 -4.40 1.75; H5 -0.28 -3.80 2.83; C6 -1.97 -2.44 2.62; C7 -3.48 -2.68 2.48; H8 -4.06 -1.78 2.17; H9 -3.93 -3.02 3.43; H10 -3.64 -3.55 1.79; C11 -1.66 -1.72 3.96; H12 -1.20 -2.42 4.67; H13 -0.96 -0.88 3.81; H14 -2.56 -1.32 4.43; N15 -1.42 -1.70 1.41; C16 3.94 -2.19 2.55; H17 4.58 -3.09 2.38; H18 4.29 -1.78 3.51; H19 4.18 -1.39 1.80; C20 2.43 -2.57 2.54; C21 1.76 -2.18 3.87; H22 2.43 -2.39 4.72; H23 0.85 -2.78 4.03; H24 1.47 -1.13 3.91; C25 2.39 -4.11 2.48; H26 2.87 -4.53 3.38; H27 2.95 -4.47 1.60; H28 1.37 -4.51 2.41; N29 1.74 -1.94 1.37; C30 -2.93 0.72 2.75; H31 -3.17 -0.24 2.30; H32 -3.77 1.42 2.56; H33 -2.83 0.61 3.84; N34 -1.68 1.27 2.18; C35 -1.49 2.56 2.87; H36 -0.85 3.23 2.30; H37 -2.47 3.07 2.98; H38 -1.08 2.40 3.88; C39 2.68 0.80 2.97; H40 3.61 1.40 2.90; H41 2.89 -0.21 2.65; H42 2.38 0.79 4.03; N43 1.62 1.39 2.13; C44 1.52 2.79 2.62; H45 0.92 3.40 1.94; H46 1.10 2.83 3.64; H47 2.53 3.24 2.64; Mo(s) 0.09 -0.04 -1.44; Mo(s) 2.34 -1.31 -0.51; Mo(s) 0.09 2.54 -0.71; Mo(s) -2.16 -1.32 -0.53; Mo(s) 0.11 -2.57 0.28; Mo(s) -2.13 1.40 0.11; Mo(s) 2.34 1.32 0.12; Mo(s) -4.50 -2.66 0.05; Mo(s) 4.72 -2.65 0.04"}}, "notes": ["Whatever has over nine atoms other than H is in a wider cell than the rest. Each energy is taken against its own cell's clean slab."], "run_times": ["a search for a fragment's poses with the learned potential PET-MAD (155 atoms): 8,949 s on 16 vCPUs (Intel Xeon).", "a search for a step's saddles with the learned potential PET-MAD (155 atoms): 3,672 s on 16 vCPUs (Intel Xeon).", "rev-vdW-DF2 search for a saddle and its ends in our DFT code, with the learned potential PET-MAD choosing the steps (155 atoms): 2,233 s on 16 vCPUs (Intel Xeon).", "rev-vdW-DF2 relaxation of a slab in our DFT code (108 atoms): 110 s on 16 vCPUs (AMD EPYC).", "rev-vdW-DF2 single point on a slab in our DFT code, with a search for lower electronic states, 3 runs (108 to 155 atoms): 54 to 916 s each on 16 vCPUs (AMD EPYC).", "r²SCAN+rVV10 single point on a slab in our DFT code, with a search for lower electronic states, 2 runs (108 to 155 atoms): 330 to 629 s each on 16 vCPUs (Intel Xeon).", "optB88-vdW single point on a slab in our DFT code, with a search for lower electronic states, 2 runs (108 to 155 atoms): 64 to 83 s each on 16 vCPUs (AMD EPYC, Intel Xeon).", "RPBE single point on a slab in our DFT code, with a search for lower electronic states, 2 runs (108 to 155 atoms): 70 to 79 s each on 16 vCPUs (AMD EPYC).", "searches for saddles and their ends with a learned potential, and not DFT (155 atoms): 30 s on one shared H100.", "rev-vdW-DF2 force constants of an adsorbate by finite differences in our DFT code, 8 runs (155 atoms): 1,476 to 3,104 s each on 16 vCPUs (AMD EPYC, Intel Xeon)."]}